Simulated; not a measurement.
{"formula": "Cs3AsO4", "space_group": "Pnma", "property": "band gap under pressure", "method": {"name": "r²SCAN, from cells of slightly less and more volume with the shape and atoms relaxed, at 0 K", "program": "dft", "known_error": "In our tests of r²SCAN on nine mostly stiff crystals without moments, the gap's dE/d ln V was on average 1.0 eV from the measured one and its dE/dP 7 meV per GPa, though a soft crystal's error per GPa can be many times that."}, "notes": ["The remaining notes are on the crystal's structure and ground state.", "The gap in r²SCAN is typically 20 to 30% too narrow, by our tests."], "values": {"gap_slope_with_pressure_meV_per_GPa": 132, "gap_slope_with_log_volume_eV": -4.04, "least_direct_gap_slope_with_log_volume_eV": -4.04, "hydrostatic_bulk_modulus_GPa": 30.6}, "structure": {"cell": {"a": 12.536, "b": 9.062, "c": 6.63}, "sites": [["Cs", "4c", 0.0755, 0.25, 0.1423], ["Cs", "8d", 0.1451, 0.0071, 0.6882], ["As", "4c", 0.3871, 0.25, 0.7738], ["O", "4c", 0.2713, 0.25, 0.909], ["O", "4c", 0.4909, 0.25, 0.9404], ["O", "8d", 0.1069, 0.5953, 0.1291]], "relaxed_in": "r²SCAN", "starting_structure": "a measured one from the Crystallography Open Database"}, "ground_state": {"method": "r²SCAN", "program": "dft", "energy_above_hull_meV_per_atom": 0, "band_gap_eV": 4.19, "magnetic_order": "none"}, "notes_on_the_results": {"notes": ["With 2% less and more volume (steps of 0.02 in ln V), and the shape and atoms relaxed, the pressure changes by +0.65 and −0.58 GPa, which is a bulk modulus of 30.6 GPa. Each 1% of volume changes a by 0.28%, b by 0.36% and c by 0.36%.", "The r²SCAN gap changes by +81 meV when squeezed and by −81 meV when stretched, so dE/d ln V is −4.04 eV and dE/dP is 131.8 meV per GPa.", "The gap stays direct, so the least direct gap has nearly the same slope."]}, "run_times": {"this_property": ["r²SCAN relaxation in a fixed cell, 8 runs (32 atoms, 48 k-points): from 18 s (1 step) to 40 s (4 steps) on 16 vCPUs (AMD EPYC), summing to 3.5 min.", "r²SCAN single point with band energies, 3 runs (32 atoms, bands at 33 k-points): from 17 s to 21 s (both of those: 12 k-points) on 16 vCPUs (AMD EPYC), summing to 58 s.", "Together these used 72 vCPU-minutes."]}}